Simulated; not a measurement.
{"formula": "GaBi", "space_group": "P4/nmm", "property": "plasma frequency and Fermi velocity", "method": {"name": "r²SCAN+rVV10", "program": "The DFT code and BoltzTraP2 26.3.1", "known_error": "In our tests on 28 metals, its plasma frequencies missed the measured ones by 13% in the median and were mostly too high, most of all in the magnets Fe and FeSn, at 1.7 and 2.6 times the measured."}, "notes": ["BoltzTraP2 interpolated the bands from 1122 irreducible k-points. The sums over the Fermi surface are at 300 K, without spin–orbit coupling. The plasma frequency is Drude's, unscreened. All electrons are taken to have one mean free path λ, which isn't calculated. Correlations that make electrons heavier are left out."], "caution": "The crystal's structure or ground state is in some doubt; see the notes after the results.", "structure": {"origin_choice": 2, "cell": {"a": 4.405, "c": 5.702}, "sites": [["Ga", "2a", 0.75, 0.25, 0], ["Bi", "2c", 0.25, 0.25, 0.3224]], "relaxed_in": "r²SCAN+rVV10", "starting_structure": "a calculated one from the Alexandria database"}, "values": {"plasma_frequency_eV": 3.76, "rms_fermi_velocity_1e5_m_per_s": 7.04, "resistivity_times_mean_free_path_1e-16_ohm_m2": 26.3, "lowest_plasma_frequency_eV": 3.12, "highest_plasma_frequency_eV": 4.05, "resistivity_times_mean_free_path_along_best_axis_1e-16_ohm_m2": 23.5, "resistivity_times_mean_free_path_along_worst_axis_1e-16_ohm_m2": 34.4}, "ground_state": {"method": "r²SCAN+rVV10", "program": "dft", "energy_above_hull_meV_per_atom": 77, "magnetic_order": "none"}, "notes_on_the_results": {"notes": ["The plasma frequency is 4.05 eV in the ab plane and 3.12 along c, with a root mean square of 3.76. On their own k-mesh, these sums have 0.30 states per eV and atom at the Fermi level.", "The resistivity times λ is 23.5 × 10⁻¹⁶ Ω m² in the ab plane and 34.4 along c, with a harmonic mean of 26.3.", "The remaining notes are on the crystal's structure and ground state.", "Another structure of this formula, one from the Materials Project in space group F-43m, lies 73 meV per atom below the crystal.", "Spin–orbit coupling takes the ground state's density of states at the Fermi level from 0.31 to 0.21 per eV per atom."]}, "run_times": {"this_property": ["r²SCAN+rVV10 single point with band energies, 2 runs (4 atoms, 392 k-points): 9 s (bands at 75 k-points) and 13 s (bands at 189 k-points) on 4 vCPUs (AMD EPYC).", "BoltzTraP2, band interpolation and Boltzmann transport, 4 runs (4 atoms, 4 bands): from 8 s (432 irreducible k-points) to 15 s (1,122 irreducible k-points) on 4 vCPUs, summing to 41 s.", "r²SCAN+rVV10 single point with band energies, 3 runs (4 atoms, 392 k-points, bands at 320 k-points): 12 to 15 s each on 4 vCPUs (AMD EPYC), summing to 40 s.", "r²SCAN+rVV10 single point with band energies, 2 runs (4 atoms, 392 k-points): 7 s (bands at 432 k-points) and 9 s (bands at 1,122 k-points) on 16 vCPUs (AMD EPYC).", "Together these used 11 vCPU-minutes."]}}